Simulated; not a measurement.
{"formula": "K2Np2PuSe6", "space_group": "C2/m", "property": "relaxed structure and formation energy", "method": {"name": "r²SCAN+rVV10", "program": "dft", "known_error": "On compounds of Pa to Cm in our tests, with or without rVV10, it missed over 50 measured formation enthalpies by 0.07 to 0.08 eV per atom and 147 volumes by 2.2% on average."}, "notes": ["A learned potential took the relaxation's first steps, and DFT finished it. No distortion of lower symmetry was looked for, except any that an order of spins or orbitals brings, so the crystal may be unstable against one.", "The values with spin–orbit coupling rest on a further run, with no atom moved and the spins started along c. All the others leave it out. With Pa to Cm we haven't tested the coupling's effect on the formation energy against measurement, and it can differ much between functionals and between programs.", "The hull is built from a list of measured and predicted phases of these elements, in the same method. Most of those were relaxed by a learned potential and then loosely by DFT, which in a few left the potential's cell as it was.", "In our tests the cohesive energies of Th to Cm missed by up to 1 eV per atom.", "The density takes Pu's mass number as 244.", "A label such as Se1 counts that element's sites, in the structure's order.", "The formation energy is relative to bcc K, α-Np, distorted δ-Pu (not its usual form, antiferromagnetic in r²SCAN+rVV10, unlike the real metal) and trigonal Se.", "Our list of phases has no other structure of this formula, so none was compared.", "A partly filled 5f shell has several states in r²SCAN, and a calculation can end in one that is up to 0.1 eV per atom above the lowest, with another gap and another ranking of the magnetic orders.", "The moments on neptunium and plutonium are the spins alone, without the orbital moment, which opposes the spin and is usually as large or larger. The real moments on neptunium and plutonium, and their order, may be quite different, or they may vanish. With five 5f electrons plutonium's real moment is about 1 μB at most, and with six it is zero, so a larger spin here doesn't mean a larger real moment.", "Neptunium and plutonium have no stable isotopes, so this crystal is radioactive.", "r²SCAN+rVV10 can give a metal moments that are too large, or that the real one lacks, and can choose the wrong order."], "caution": "Some of these results are doubtful; see the notes after them.", "values": {"formation_energy_eV_per_atom": -1.756, "energy_above_hull_meV_per_atom": 17, "cohesive_energy_eV_per_atom": 4.63, "band_gap_eV": 0.0, "states_at_fermi_level_per_eV_per_atom": 0.25, "unenhanced_sommerfeld_coefficient_mJ_per_K2_per_mol_of_atoms": 0.59, "density_g_per_cm3": 5.99, "volume_Å3_per_atom": 32.04, "magnetic_order": "ferromagnetic", "kind_of_order_is_decided_in_this_method": true, "net_moment_μB_per_formula_unit": 12.0, "formation_energy_with_spin_orbit_eV_per_atom": -1.733, "band_gap_with_spin_orbit_eV": 0.0, "states_at_fermi_level_with_spin_orbit_per_eV_per_atom": 0.24, "dimensions_of_bonding": 3, "is_polar": false, "nearest_neighbours_Å": {"Pu–Se": 2.88, "Np–Se": 2.9, "K–Se": 3.31}, "neighbours": {"K": "6 Se (4 at 3.31 and 2 at 3.32 Å) [KSe₆ octahedron, angles 79 to 101°]", "Np": "6 Se (4 at 2.90 and 2 at 2.91 Å) [NpSe₆ octahedron, angles 86 to 94°]", "Pu": "6 Se at 2.88 Å [PuSe₆ octahedron, angles 87 to 93°]", "Se1": "1 Pu at 2.88 Å, 2 Np at 2.90 Å and 2 K at 3.31 Å", "Se2": "1 Pu at 2.88 Å, 2 Np at 2.90 and 2.91 Å and 2 K at 3.31 and 3.32 Å"}, "lowest_mixture_of_other_formulas": [{"formula": "KNpSe2", "space_group": "R-3m", "share_of_atoms": 0.364, "formation_energy_eV_per_atom": -1.807, "structure_is_from": "Alexandria"}, {"formula": "KPuSe2", "space_group": "R-3m", "share_of_atoms": 0.364, "formation_energy_eV_per_atom": -1.837, "structure_is_from": "Alexandria"}, {"formula": "NpSe2", "space_group": "Pbcm", "share_of_atoms": 0.273, "formation_energy_eV_per_atom": -1.643, "structure_is_by_analogy": true}], "energy_above_that_mixture_meV_per_atom": 17}, "structure": {"cell": {"a": 7.316, "b": 12.619, "c": 8.005, "beta": 107.51}, "sites": [["K", "4g", 0, 0.1676, 0], ["Np", "4h", 0, 0.3338, 0.5], ["Pu", "2c", 0, 0, 0.5], ["Se", "4i", 0.2622, 0, 0.2941], ["Se", "8j", 0.2347, 0.1653, 0.7055]], "relaxed_in": "r²SCAN+rVV10", "before_relaxation": {"source": "a calculated one from the Alexandria database", "space_group": "C2/m", "cell": {"a": 7.277, "b": 12.63, "c": 8.152, "beta": 107.11}, "sites": [["K", "4g", 0, 0.1657, 0], ["Np", "4h", 0, 0.3339, 0.5], ["Pu", "2c", 0, 0, 0.5], ["Se", "4i", 0.2711, 0, 0.3007], ["Se", "8j", 0.2334, 0.1693, 0.6985]]}}, "notes_on_the_results": {"notes": ["The states at the Fermi level are averaged over about 0.1 eV. Its bands overlap so little that this average may be what gives it most of them, so they and the Sommerfeld coefficient are only rough.", "Through its 6 Se, Np shares edges with 3 Np and 3 Pu. Through its 6 Se, Pu shares edges with 6 Np. That count leaves out K.", "The gap depends on the magnetic order: on the k-points of the final runs in r²SCAN+rVV10, an order with opposed spins at +19.9 meV per Np or Pu atom has a gap of about 0.6 eV, where the given order has none.", "It has no gap, as the valence and conduction bands overlap, by at least 0.09 eV. r²SCAN puts the filled 5f levels of neptunium and plutonium too high and the empty ones too low, which can close a gap, and then makes its magnetic order unreliable.", "With spin–orbit coupling it has no gap, as the valence and conduction bands, of both spins together, overlap by at least 0.04 eV. Without it there is none, as they overlap by at least 0.09 eV. The two overlaps come from different k-points, so a change in them needn't all be the coupling's."]}, "run_times": {"relaxation_and_ground_state": ["The learned potential PET-OMat, first guess at the structure, which DFT may not use (11 atoms): 11 s on 4 vCPUs (AMD EPYC).", "r²SCAN+rVV10 single point (11 atoms, 30 k-points, spin-polarised): 6.5 min on 4 vCPUs (Intel Xeon).", "r²SCAN+rVV10 single point, 24 runs (spin-polarised): from 70 s (11 atoms, 160 k-points, light settings) to 39 min (22 atoms, 75 k-points) on 16 vCPUs, summing to 3.8 h.", "r²SCAN+rVV10 single point, 2 runs (22 atoms, 147 k-points, spin-polarised): 28 to 32 min each on 32 vCPUs (Intel Xeon).", "r²SCAN+rVV10 relaxation, 3 runs (spin-polarised): from 2.9 min (11 atoms, 4×4×4 k-mesh, 6 steps) to 15 min (22 atoms, 30 k-points, 6 steps) on 16 vCPUs, summing to 25 min.", "r²SCAN+rVV10 relaxation, 5 runs (spin-polarised): from 24 min (11 atoms, 294 k-points, 4 steps) to 74 min (22 atoms, 147 k-points, 4 steps) on 32 vCPUs (Intel Xeon), summing to 2.9 h.", "r²SCAN+rVV10 relaxation, with its SCF unconverged, 3 runs (spin-polarised): from 6.9 min (11 atoms, 294 k-points) to 8.5 min (22 atoms, 147 k-points) on 16 vCPUs, summing to 24 min.", "r²SCAN+rVV10 single point, with its SCF unconverged (22 atoms, 147 k-points, spin-polarised): 24 min on 16 vCPUs (Intel Xeon).", "r²SCAN+rVV10 single point with band energies, 3 runs (11 atoms, 294 k-points, spin-polarised): from 17 min (bands at 55 k-points) to 24 min (bands at 215 k-points) on 16 vCPUs (Intel Xeon), summing to 63 min.", "r²SCAN+rVV10 single point with density of states (11 atoms, 63 k-points, 504-point k-mesh for the density of states, spin-polarised): 2.6 min on 16 vCPUs (Intel Xeon).", "r²SCAN+rVV10+SOC single point with density of states (11 atoms, 63 k-points, 504-point k-mesh for the density of states): 28 min on 16 vCPUs (Intel Xeon).", "r²SCAN+rVV10+SOC single point with band energies (11 atoms, 63 k-points, bands at 18 k-points): 28 min on 16 vCPUs (Intel Xeon).", "Together these used 239 vCPU-hours."]}}